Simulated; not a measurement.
{"material": "amorphous Fe₄₃Co₃₆B₂₁", "nominal_atomic_percent": {"B": 21.0, "Co": 36.0, "Fe": 43.0}, "how_its_cells_were_made": "The learned potential PET-OMat-S 1.0 cooled 4 melts of about 100 atoms (starting temperature 2700 to 2900 K) at 75 to 80 K/ps, with its pressure corrected to DFT's, to 45% of their starting temperature, and then to 300 K in a few ps. VASP, in r²SCAN at one k-point, with collinear spin from a ferromagnetic start, then relaxed each glass's atoms and volume at 0 K. So fast a quench leaves more disorder than a real glass has, and the composition may really crystallise or unmix.", "cell": "Number 1 of 4. One cell's values scatter about the glass's.", "atoms_in_the_cell": {"B": 21, "Co": 35, "Fe": 42}, "structure": {"method": "A learned potential's quench, relaxed in r²SCAN by VASP.", "cubic_cell_side_angstrom": 9.974, "positions_angstrom": {"B": [[7.82, 7.62, 0.96], [6.52, 0.24, 1.98], [7.22, 2.23, 5.66], [2.38, 3.72, 4.32], [8.4, 3.98, 9.19], [3.91, 0.31, 4.93], [2.0, 7.44, 3.73], [4.73, 5.54, 4.92], [0.23, 5.7, 6.55], [9.71, 2.51, 2.68], [7.11, 8.58, 7.1], [5.42, 5.15, 0.81], [5.72, 2.8, 6.45], [0.91, 9.19, 8.7], [7.91, 8.05, 4.17], [2.44, 0.1, 7.95], [7.38, 5.44, 6.35], [6.56, 9.23, 8.64], [3.5, 4.65, 7.54], [3.82, 7.99, 9.75], [6.84, 4.15, 2.73]], "Co": [[8.04, 2.74, 3.91], [3.91, 3.66, 5.73], [5.49, 5.12, 6.88], [8.73, 5.46, 7.86], [4.89, 9.52, 0.84], [9.07, 1.69, 6.39], [7.26, 5.75, 1.44], [2.61, 7.93, 8.11], [2.94, 1.83, 3.97], [8.77, 9.57, 8.12], [0.53, 2.98, 4.41], [4.06, 5.82, 9.12], [8.3, 9.36, 5.7], [7.47, 9.46, 0.39], [3.75, 1.41, 9.27], [1.73, 1.65, 6.1], [2.91, 5.66, 4.03], [7.68, 7.47, 8.87], [1.17, 1.23, 2.28], [2.33, 9.56, 0.16], [1.54, 7.19, 5.81], [4.78, 9.92, 3.18], [5.03, 3.28, 8.3], [2.51, 3.03, 7.98], [1.85, 4.55, 0.11], [3.28, 9.08, 6.3], [8.32, 1.86, 8.95], [1.84, 2.23, 0.18], [2.2, 9.47, 4.17], [6.92, 3.52, 0.55], [8.94, 4.26, 5.67], [0.76, 1.23, 8.31], [4.54, 9.48, 8.38], [3.55, 5.57, 1.54], [7.19, 0.49, 3.94]], "Fe": [[6.3, 4.11, 4.84], [1.73, 4.41, 6.11], [9.72, 3.1, 0.59], [9.01, 7.02, 2.49], [4.14, 1.37, 6.83], [6.47, 8.12, 2.68], [5.39, 7.43, 7.81], [3.62, 6.39, 6.45], [8.11, 1.62, 1.68], [6.04, 1.4, 9.81], [9.74, 8.11, 0.31], [1.9, 7.05, 0.11], [0.75, 9.4, 6.5], [9.95, 0.66, 4.28], [8.71, 7.04, 5.99], [3.53, 1.37, 1.74], [5.39, 5.97, 2.97], [9.53, 5.61, 0.17], [5.33, 1.79, 4.72], [9.88, 0.49, 0.39], [1.25, 6.21, 2.14], [4.14, 3.49, 0.53], [5.7, 7.28, 0.45], [0.45, 5.59, 4.31], [9.08, 4.46, 2.47], [3.51, 7.89, 2.06], [6.27, 7.05, 5.44], [5.69, 9.36, 5.6], [0.14, 3.51, 7.89], [5.89, 2.24, 2.42], [1.74, 3.68, 2.34], [7.41, 3.48, 7.42], [6.6, 5.32, 8.96], [1.18, 8.79, 2.17], [1.69, 5.65, 8.08], [8.69, 9.35, 2.43], [0.09, 7.4, 8.01], [0.06, 8.16, 4.28], [4.26, 3.79, 3.23], [7.75, 5.77, 4.01], [6.64, 0.94, 7.26], [4.1, 7.8, 4.43]]}}, "density": {"method": "The volume that VASP's r²SCAN gave after the learned potential's quench.", "known_error": "Against 31 measured amorphous metals it was 3% high on average, and its root-mean-square error in a change was 9%.", "g_per_cm3": 7.76}}